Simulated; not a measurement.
{"formula": "Pb3Bi(PO4)3", "space_group": "Cc", "property": "the band gap in LAK, TASK, mTASK or HLE17, semilocal stand-ins for a hybrid", "method": {"name": "a meta-GGA made for gaps, starting from the crystal as relaxed in r²SCAN", "program": "VASP 6.6.1", "settings": {"functional": "mTASK"}, "run_in": "mTASK", "in_general": "Each meta-GGA is self-consistent on the ground state's structure and magnetic order, without spin–orbit coupling. Against measured gaps, our mean signed errors for s–p semiconductors and for insulators over 4.5 eV were: TASK +0.1 and −0.5 eV, mTASK +0.4 and +0.5, LAK −0.2 and −2.4, HLE17 −0.3 and −1.7, and r²SCAN −0.6 and −2.5. All were low for oxides with empty d shells, and TASK averaged −0.7 in oxides and fluorides. VASP gives the levels, and our own scripts find the band edges. Any check in GPAW calls Libxc through a wrapper of our own for LAK and HLE17, and makes some of its PAW files afresh.", "caveats": ["With Tl, Pb or Bi, mTASK's gaps lay 1.0 eV over the measured ones on average in our six tests, partly for want of spin–orbit coupling.", "The real crystal is cubic, with Pb and Bi mixed on one site. This is an ordered model of it."]}, "notes": ["With Tl, Pb or Bi, mTASK's gaps lay 1.0 eV over the measured ones on average in our six tests, partly for want of spin–orbit coupling."], "structure": {"cell": {"a": 10.427, "b": 14.722, "c": 9.016, "beta": 125.27}, "sites": [["Pb", "4a", 0, 0.0046, 0], ["Pb", "4a", 0.0809, 0.4289, 0.8598], ["Pb", "4a", 0.108, 0.2524, 0.2051], ["Bi", "4a", 0.3319, 0.168, 0.8545], ["P", "4a", 0.2502, 0.3702, 0.6072], ["P", "4a", 0.3135, 0.0618, 0.4823], ["P", "4a", 0.4455, 0.31, 0.2252], ["O", "4a", 0.0451, 0.1255, 0.6933], ["O", "4a", 0.079, 0.3448, 0.4468], ["O", "4a", 0.1569, 0.0768, 0.2985], ["O", "4a", 0.2546, 0.4041, 0.7708], ["O", "4a", 0.2697, 0.3339, 0.0995], ["O", "4a", 0.2885, 0.073, 0.6358], ["O", "4a", 0.305, 0.4453, 0.5376], ["O", "4a", 0.3518, 0.2837, 0.6595], ["O", "4a", 0.3727, 0.0374, -0.0003], ["O", "4a", 0.44, 0.127, 0.5103], ["O", "4a", 0.4686, 0.2116, 0.1837], ["O", "4a", 0.501, 0.3197, 0.4239]], "relaxed_in": "r²SCAN", "starting_structure": "a calculated one from the Materials Project"}, "values": {"band_gap_in_mTASK_in_eV": 5.66, "excess_of_the_least_direct_gap_over_the_band_gap_in_mTASK_in_eV": 0.07}, "notes_on_the_results": {"notes": ["Band gap in mTASK, by VASP, on the structure that r²SCAN gave: 5.66 eV, indirect, from the zone-boundary point k = (1, 0, −0.5) to a point near k = (0.21, 0.34, 0.07). The least direct gap is 5.73 eV, at a point near k = (0.87, 0, −0.42). Here k is in the reciprocal axes of the conventional cell.", "Band gap in r²SCAN itself, by our DFT code in the ground state: 4.29 eV, indirect, from the zone-boundary point k = (1, 0, −0.5) to a point near k = (0.08, 0.5, 0.17)."]}, "run_times": {"this_calculation": ["VASP, mTASK ground state and band-edge search (38 atoms, 3×3×3 k-mesh): 67 min on 16 vCPUs (AMD EPYC)."]}}